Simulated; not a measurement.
{"formula": "BaCr2(P2O7)2", "space_group": "P-1", "property": "phonon spectrum", "method": {"name": "harmonic phonons by finite displacements in r²SCAN+U", "program": "The DFT code for the forces and phonopy 4.13 for the interpolation, with our own scripts for the force constants and sums", "known_error": "In our tests of r²SCAN on magnetic insulators, mostly with a U, the highest optical frequency at Γ, without any longitudinal shift, was typically 1% from the measured one and at worst 35% (17 crystals), and the entropy, which lacks the spins' part, up to 22% too low (4)."}, "notes": ["The force constants are from frozen waves at 8 distinct wavevectors, on a superlattice that is at least 12 Å across.", "The LO–TO splitting is from Born charges and ε∞ found by perturbation theory with PBEsol+U, on the crystal as relaxed in PBEsol+U, with a U of 2.8 eV on Cr, so the longitudinal modes and the highest frequency are less sure than the rest.", "The optical frequencies at Γ are without the shift of the longitudinal modes.", "The sums over the modes are given whether or not the crystal survives to each temperature, and leave out anharmonicity, thermal expansion and the spins' part.", "An instability between the calculated wavevectors could be missed, as could a weak one to a uniform strain.", "The Debye temperature is that of a Debye spectrum with the same mean frequency, and can lie far from the usual one, which rests on the sound waves.", "The dispersion's lines are in the reciprocal axes of the conventional cell, and run from Γ up to the wave that doubles the primitive cell. A point with * is interpolated, which is least sure for the lowest branches, and can make a real mode imaginary. At ζ = 0 the longitudinal modes have their shift for that direction.", "Wavevectors q are in the reciprocal axes of the conventional cell.", "The remaining notes are on the crystal's structure and ground state.", "In our tests on oxides, the gap in r²SCAN with a U missed measured ones by 0.5 eV on average, and was about as often too wide as too narrow.", "r²SCAN+U can choose the wrong magnetic order, or give one to a crystal that really has none."], "structure": {"cell": {"a": 6.151, "b": 6.2, "c": 7.812, "alpha": 96.53, "beta": 101.63, "gamma": 105.53}, "sites": [["Ba", "1a", 0, 0, 0], ["Cr", "2i", 0.3746, 0.6916, 0.2263], ["P", "2i", 0.181, 0.4619, 0.805], ["P", "2i", 0.4822, 0.2471, 0.3355], ["O", "2i", 0.0685, 0.684, 0.2703], ["O", "2i", 0.2138, 0.6395, 0.9675], ["O", "2i", 0.2574, 0.6019, 0.6559], ["O", "2i", 0.3156, 0.3649, 0.2386], ["O", "2i", 0.3297, 0.3028, 0.8398], ["O", "2i", 0.4314, 0.0193, 0.2155], ["O", "2i", 0.4664, 0.2329, 0.5226]], "relaxed_in": "r²SCAN+U (U = 1 eV on Cr)", "starting_structure": "a calculated one from the Materials Project"}, "values": {"has_imaginary_modes": false, "highest_frequency_cm-1": 1287, "optical_frequencies_at_gamma_cm-1": [65, 106, 110, 127, 129, 163, 182, 184, 186, 206, 212, 216, 228, 240, 251, 253, 271, 272, 301, 310, 324, 340, 347, 351, 360, 364, 393, 412, 419, 422, 434, 447, 493, 517, 525, 528, 554, 562, 582, 584, 591, 607, 630, 637, 769, 779, 930, 931, 1008, 1012, 1025, 1026, 1064, 1072, 1073, 1095, 1108, 1130, 1178, 1233], "highest_longitudinal_frequency_at_gamma_cm-1": 1283, "frequencies_at_zone_boundary_cm-1": {"q = (1/2, 1/2, 0)": [39, 81, 83, 93, 113, 126, 142, 159, 165, 168, 187, 199, 201, 216, 222, 234, 260, 272, 282, 287, 295, 313, 320, 324, 329, 332, 356, 372, 388, 388, 394, 406, 413, 436, 443, 497, 510, 512, 520, 563, 567, 591, 593, 598, 611, 644, 647, 780, 784, 930, 931, 1009, 1012, 1045, 1048, 1070, 1074, 1082, 1098, 1147, 1152, 1214, 1219], "q = (1/2, 1/2, 1/2)": [40, 80, 88, 94, 110, 115, 142, 167, 169, 182, 188, 194, 211, 219, 221, 234, 237, 253, 261, 292, 296, 312, 321, 329, 334, 355, 355, 377, 382, 397, 400, 401, 415, 438, 449, 501, 507, 515, 519, 543, 562, 591, 600, 605, 617, 637, 644, 772, 793, 932, 938, 1006, 1012, 1037, 1060, 1071, 1073, 1078, 1095, 1136, 1147, 1223, 1227], "q = (0, 1/2, 1/2)": [48, 93, 96, 98, 120, 121, 152, 153, 168, 171, 175, 183, 195, 220, 230, 234, 234, 237, 254, 267, 273, 303, 327, 341, 347, 354, 360, 369, 379, 394, 396, 412, 415, 443, 448, 494, 504, 512, 525, 550, 563, 590, 600, 608, 613, 628, 656, 776, 777, 932, 943, 1009, 1019, 1038, 1050, 1073, 1074, 1098, 1101, 1116, 1128, 1210, 1240], "q = (0, 1/2, 0)": [48, 78, 91, 98, 106, 121, 151, 162, 163, 183, 184, 194, 202, 203, 215, 234, 234, 244, 264, 278, 300, 308, 313, 317, 341, 344, 349, 370, 372, 394, 405, 411, 424, 437, 445, 502, 507, 514, 524, 550, 566, 583, 593, 605, 614, 635, 659, 771, 779, 932, 934, 1012, 1018, 1036, 1052, 1068, 1074, 1090, 1101, 1115, 1168, 1206, 1219], "q = (0, 0, 1/2)": [49, 63, 74, 88, 97, 115, 119, 135, 149, 166, 167, 194, 198, 200, 209, 235, 239, 242, 258, 263, 275, 324, 325, 326, 344, 346, 356, 363, 390, 403, 405, 413, 415, 439, 448, 498, 508, 524, 530, 558, 562, 593, 596, 604, 606, 623, 631, 776, 780, 938, 940, 1008, 1012, 1025, 1031, 1071, 1075, 1078, 1093, 1113, 1148, 1194, 1287], "q = (1/2, 0, 1/2)": [51, 76, 88, 107, 127, 133, 149, 152, 157, 173, 187, 196, 201, 209, 216, 231, 244, 254, 259, 274, 278, 288, 293, 331, 338, 350, 357, 372, 376, 398, 402, 411, 418, 450, 450, 491, 516, 519, 523, 558, 585, 586, 594, 604, 608, 633, 641, 768, 786, 931, 967, 1006, 1009, 1032, 1034, 1070, 1072, 1084, 1103, 1124, 1158, 1184, 1257], "q = (1/2, 0, 0)": [54, 84, 87, 104, 110, 131, 149, 161, 168, 172, 174, 194, 202, 212, 220, 232, 234, 242, 261, 278, 295, 306, 312, 313, 334, 345, 354, 358, 378, 384, 397, 412, 424, 438, 448, 507, 514, 517, 521, 562, 582, 591, 595, 598, 601, 641, 644, 770, 784, 936, 946, 1005, 1012, 1028, 1040, 1068, 1074, 1087, 1097, 1113, 1174, 1194, 1243]}, "dispersion_cm-1": {"(ζ, 0, 0)": {"ζ = 0": [0, 0, 0, 71, 106, 110, 129, 136, 163, 182, 185, 186, 206, 212, 216, 228, 241, 251, 254, 271, 272, 301, 310, 324, 345, 347, 351, 361, 364, 406, 412, 419, 426, 437, 447, 499, 517, 525, 528, 562, 576, 582, 584, 605, 607, 630, 637, 775, 779, 931, 947, 1008, 1012, 1026, 1031, 1067, 1072, 1095, 1103, 1108, 1178, 1186, 1236], "ζ = 1/4*": [47, 50, 69, 95, 104, 128, 143, 153, 161, 166, 179, 192, 202, 211, 218, 230, 236, 247, 258, 272, 284, 299, 315, 327, 335, 344, 352, 361, 366, 401, 411, 413, 425, 437, 448, 503, 514, 522, 525, 562, 579, 584, 589, 599, 608, 638, 640, 772, 782, 934, 947, 1006, 1012, 1026, 1036, 1070, 1071, 1091, 1100, 1111, 1175, 1190, 1240], "ζ = 1/2": [54, 84, 87, 104, 110, 131, 149, 161, 168, 172, 174, 194, 202, 212, 220, 232, 234, 242, 261, 278, 295, 306, 312, 313, 334, 345, 354, 358, 378, 384, 397, 412, 424, 438, 448, 507, 514, 517, 521, 562, 582, 591, 595, 598, 601, 641, 644, 770, 784, 936, 946, 1005, 1012, 1028, 1040, 1068, 1074, 1087, 1097, 1113, 1174, 1194, 1243]}, "(0, ζ, 0)": {"ζ = 0": [0, 0, 0, 65, 110, 116, 129, 132, 163, 182, 184, 186, 206, 212, 216, 228, 241, 251, 254, 272, 273, 301, 311, 324, 341, 351, 353, 364, 367, 393, 412, 419, 433, 440, 447, 494, 519, 525, 528, 560, 562, 582, 585, 607, 612, 636, 637, 769, 779, 931, 936, 1012, 1016, 1026, 1033, 1072, 1072, 1095, 1108, 1110, 1178, 1181, 1234], "ζ = 1/4*": [41, 48, 65, 91, 112, 118, 132, 156, 161, 180, 184, 191, 196, 208, 222, 226, 239, 255, 260, 266, 288, 307, 316, 319, 327, 348, 357, 363, 368, 399, 409, 420, 430, 436, 448, 494, 515, 520, 526, 554, 564, 582, 590, 603, 614, 633, 651, 770, 779, 931, 936, 1011, 1017, 1034, 1038, 1072, 1074, 1092, 1104, 1113, 1171, 1194, 1228], "ζ = 1/2": [48, 78, 91, 98, 106, 121, 151, 162, 163, 183, 184, 194, 202, 203, 215, 234, 234, 244, 264, 278, 300, 308, 313, 317, 341, 344, 349, 370, 372, 394, 405, 411, 424, 437, 445, 502, 507, 514, 524, 550, 566, 583, 593, 605, 614, 635, 659, 771, 779, 932, 934, 1012, 1018, 1036, 1052, 1068, 1074, 1090, 1101, 1115, 1168, 1206, 1219]}, "(0, 0, ζ)": {"ζ = 0": [0, 0, 0, 67, 107, 110, 129, 131, 163, 182, 184, 186, 206, 213, 216, 228, 240, 251, 253, 271, 272, 301, 313, 324, 341, 349, 351, 364, 383, 398, 412, 419, 432, 440, 447, 494, 524, 525, 528, 560, 562, 582, 586, 591, 607, 630, 637, 773, 779, 931, 944, 1008, 1012, 1026, 1030, 1070, 1072, 1086, 1095, 1108, 1168, 1178, 1283], "ζ = 1/4*": [35, 39, 57, 78, 100, 110, 125, 127, 164, 172, 179, 190, 197, 206, 216, 233, 238, 247, 256, 261, 277, 312, 321, 328, 339, 347, 353, 366, 385, 400, 412, 413, 425, 438, 448, 495, 516, 525, 529, 559, 562, 589, 593, 595, 607, 628, 634, 774, 779, 934, 943, 1008, 1012, 1025, 1030, 1070, 1073, 1082, 1094, 1110, 1155, 1189, 1285], "ζ = 1/2": [49, 63, 74, 88, 97, 115, 119, 135, 149, 166, 167, 194, 198, 200, 209, 235, 239, 242, 258, 263, 275, 324, 325, 326, 344, 346, 356, 363, 390, 403, 405, 413, 415, 439, 448, 498, 508, 524, 530, 558, 562, 593, 596, 604, 606, 623, 631, 776, 780, 938, 940, 1008, 1012, 1025, 1031, 1071, 1075, 1078, 1093, 1113, 1148, 1194, 1287]}}, "density_of_states": {"bin_width_cm-1": 100, "percent_of_modes": [5, 14, 14, 14, 9, 12, 6, 3, 0, 3, 12, 5, 2]}, "mean_frequency_cm-1": 514, "mean_frequency_by_element_cm-1": {"Ba": 90, "Cr": 324, "P": 647, "O": 534}, "debye_temperature_of_the_mean_frequency_K": 987, "widest_gap_cm-1": 136, "branch_groups": [{"branches": 35, "range_cm-1": [0, 463], "kinetic_energy_percent": {"O": 64, "Cr": 15, "P": 12}}, {"branches": 4, "range_cm-1": [489, 535], "kinetic_energy_percent": {"O": 74, "P": 20}}, {"branches": 8, "range_cm-1": [542, 659], "kinetic_energy_percent": {"O": 72, "P": 23}}, {"branches": 2, "range_cm-1": [767, 793], "kinetic_energy_percent": {"O": 52, "P": 47}}, {"branches": 2, "range_cm-1": [929, 978], "kinetic_energy_percent": {"O": 76, "P": 24}}, {"branches": 12, "range_cm-1": [1004, 1287], "kinetic_energy_percent": {"O": 69, "P": 30}}], "zero_point_energy_meV_per_atom": 95.6, "vibrational_free_energy_meV_per_atom": {"50 K": 95, "100 K": 94, "200 K": 87, "298 K": 75, "600 K": 5, "1000 K": -138}, "vibrational_entropy_J_per_K_mol_atoms": {"50 K": 1.0, "100 K": 3.6, "200 K": 9.7, "298 K": 15.2, "600 K": 28.3, "1000 K": 39.8}, "isochoric_heat_capacity_J_per_K_mol_atoms": {"50 K": 2.1, "100 K": 5.9, "200 K": 11.9, "298 K": 15.8, "600 K": 21.3, "1000 K": 23.4}, "isochoric_specific_heat_at_298_K_J_per_g_K": 0.562, "mean_on_site_force_constant_N_per_m": {"Ba": 85, "Cr": 384, "P": 1016, "O": 374}, "rms_displacement_along_one_axis_at_298_K_Å": {"Ba": 0.106, "Cr": 0.062, "P": 0.065, "O": 0.086}, "rms_displacement_along_one_axis_at_0_K_Å": {"Ba": 0.041, "Cr": 0.036, "P": 0.039, "O": 0.056}, "rms_displacement_by_axis_at_298_K_Å": {"Ba": {"a": 0.117, "b": 0.084, "c": 0.127}, "Cr": {"a": 0.061, "b": 0.058, "c": 0.065}, "P": {"a": 0.067, "b": 0.065, "c": 0.065}, "O": {"a": 0.088, "b": 0.086, "c": 0.086}}}, "ground_state": {"method": "r²SCAN+U", "program": "dft", "energy_above_hull_meV_per_atom": 0, "magnetic_order": "antiferromagnetic"}, "notes_on_the_results": {"notes": ["The zone's boundary is listed only where a wave doubles the cell. The softest mode there has 86% of its kinetic energy on Ba. Ba moves furthest.", "The forces are those of its calculated antiferromagnetic order at 0 K."]}, "run_times": {"this_property": ["r²SCAN+U single point, 298 runs (spin-polarised): from 20 s (42 atoms, 24 k-points) to 70 s (84 atoms, 12 k-points) on 16 vCPUs, summing to 3.3 h.", "PBEsol+U single point, 2 runs (42 atoms, spin-polarised): 14 s (24 k-points) and 86 s (72 k-points) on 16 vCPUs.", "PBEsol+U relaxation (42 atoms, 24 k-points, spin-polarised, 6 steps): 27 s on 16 vCPUs (Intel Xeon).", "PBEsol+U single point with band energies, 2 runs (42 atoms, 72 k-points, spin-polarised): 46 s (bands at 9 k-points) and 70 s (bands at 78 k-points) on 16 vCPUs.", "PBEsol+U DFPT permittivity and Born charges with their ground state (42 atoms, 24 k-points, spin-polarised): 9.7 min on 16 vCPUs (AMD EPYC).", "phonopy, phonon spectrum and thermal properties from given force constants (21 atoms): 22 s on 4 vCPUs (Intel Xeon).", "phonopy, phonon density of states from given force constants (21 atoms): 8 s on 4 vCPUs (Intel Xeon).", "phonopy, phonon dispersion from given force constants (21 atoms): 2 s on 4 vCPUs (Intel Xeon).", "Together these used 57 vCPU-hours."]}}